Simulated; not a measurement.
{"formula": "Ag2Mg3Br8", "space_group": "C2/m", "property": "band gap", "method": {"name": "HSE06, without phonons or spin–orbit coupling, but for the values that name the coupling", "program": "dft"}, "notes": ["HSE06's band edges were sought on its k-mesh, at points where the ground state's bands lie at or near their edges, and where its own levels pointed to a narrower gap. So a place that symmetry doesn't fix is usually taken from those bands, and is only rough.", "Coordinates of k are in the reciprocal axes of the conventional cell."], "caution": "The crystal's structure or ground state is in some doubt; see the notes after the results.", "values": {"band_gap_eV": 4.18, "gap_type": "indirect, but nearly direct", "valence_top_at": "near k = (0.75, 0, 0.08)", "conduction_bottom_at": "Γ", "least_direct_gap_eV": 4.2, "least_direct_gap_at": "Γ", "band_gap_with_spin_orbit_eV": 4.15}, "structure": {"cell": {"a": 13.335, "b": 8.026, "c": 6.921, "beta": 111.43}, "sites": [["Ag", "4i", 0.3795, 0, 0.9239], ["Mg", "2a", 0, 0, 0], ["Mg", "4h", 0, 0.2499, 0.5], ["Br", "4i", 0.1221, 0, 0.7544], ["Br", "4i", 0.3729, 0, 0.2942], ["Br", "8j", 0.1186, 0.2222, 0.2682]], "relaxed_in": "r²SCAN+rVV10", "starting_structure": "a calculated one from the Alexandria database"}, "ground_state": {"method": "r²SCAN+rVV10", "program": "dft", "energy_above_hull_meV_per_atom": 35, "band_gap_eV": 3.42, "magnetic_order": "none"}, "notes_on_the_results": {"notes": ["The gap with spin–orbit coupling is HSE06's, less the 0.03 eV that the coupling takes from the gap in r²SCAN on this structure.", "The remaining notes are on the crystal's structure and ground state.", "The crystal's strongest bonds, judged by their lengths, formed layers before its relaxation, and now form a three-dimensional network."], "on_the_method": {"known_error": "In our tests on ten ionic halides to which it gave 4 to 6 eV, HSE06 was 1.1 to 2.6 eV narrower than the measured band gap."}}, "run_times": {"this_property": ["HSE06 single point with band energies (13 atoms, 3×3×3 k-mesh, bands at 6 k-points): 31 s on 16 vCPUs (Intel Xeon).", "r²SCAN single point, 2 runs (13 atoms): 15 s (30 k-points) and 16 s (126 k-points) on 4 vCPUs (Intel Xeon).", "r²SCAN single point with band energies (13 atoms, 30 k-points, bands at 77 k-points): 11 s on 16 vCPUs (Intel Xeon).", "r²SCAN single point with band energies, 2 runs (13 atoms, 30 k-points): 8 s (bands at 16 k-points) and 19 s (bands at 11 k-points) on 4 vCPUs (Intel Xeon).", "r²SCAN+SOC single point with band energies (13 atoms, 30 k-points, with a search for the band edges over many further k-points): 15 s on 16 vCPUs (Intel Xeon).", "Together these used 19 vCPU-minutes.", "Of these, the runs added for a study of the band edges with spin–orbit coupling (methods run: r²SCAN, r²SCAN+SOC) used 11 vCPU-minutes.", "A calculation may also rest on runs that weren't added for it."]}}